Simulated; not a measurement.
{"material": "P-3m1 PtSe₂(0001) on P-1 Mg₂V₂O₇(001)", "family": "metals on semiconductors and insulators", "design": {"substrate": "Mg2V2O7", "film": "PtSe2", "fit": 1}, "method": "One abrupt interface between two stoichiometric slabs in vacuum, at 0 K, with the film strained to the substrate. Indices are on the axes of each space group's standard setting. Each crystal was relaxed beforehand in r²SCAN+rVV10 in VASP. The learned potential PET-MAD ranked its faces and endings, and with D3 chose the arrangement, and but for magnetic metals and some other magnets set the film's thinning and inner displacements and each slab's far face, which DFT holds as they are. r²SCAN+rVV10 in our DFT code (PAW, 480 eV, dipole correction) relaxed up to 6 Å on each side of the interface, and the same atoms of each slab alone, for up to three pairs of endings. The values are those of the pair with the highest work of separation less the cost of its two cuts, which is the potential's less what the bare slabs gain in DFT. Band edges are those of the unstrained bulk crystals in HSE06, plus any spin–orbit shift from r²SCAN in VASP, lined up by the atoms' potentials in each slab's middle, and followed to the interface along any field there.", "check_against_measurements": {"summary": "The barriers were compared with published measurements on 249 pairs, whatever face was measured and with a pair's two barriers related by its measured gap, and were 0.45 eV off for electrons and 0.53 for holes (root mean square), with the largest misses on wide gaps. Their differences between two substrates under one metal beat predicting none, though for electrons only narrowly without the gaps of over 5 eV, but those between two metals on one substrate didn't: they were 0.44 eV off against 0.38, though 70% of those measured at 0.2 eV or more had the right sign. The works were compared with those of 62 pairs, mostly from liquid drops on ceramics or glass and then raised by 28% (the median by which the solid metals' calculated surface energies exceed their liquids' measured surface tensions), and were 0.76 J/m² too high on average, most of all on nitrides, SiC and diamond, and their differences were worse than predicting none (1.04 against 0.54 J/m²). The dipole is unchecked. Where two metals' barriers were calculated to differ by 0.65 eV or more, the measured difference was typically a third of that, so a ranking of metals is the calculation's, and may not hold in real contacts. The 25 electron barriers that were calculated at 0.6 eV or less, with 1.5 eV or more for holes, were 0.5 eV too low on average. About a fifth of the library was added after this comparison: most of its magnets, ordered alloys and semimetals, every crystal of over 24 atoms, and those with Pr, Nd or a noble gas. Eleven electron barriers with those metals, seven of them Cr's, were then 0.77 eV off, or 0.43 without Cr on BN, which was 2.2 eV too low. Three more were stopped unfinished.", "properties": {"electron barrier": {"bar": "missed, with an error in a change of substrate of 0.63 eV, against a bar of 0.40 and 1.31 for predicting no change", "least_change_taken_as_resolved": "0.65 eV"}, "hole barrier": {"bar": "missed, with an error in a change of substrate of 0.80 eV, against a bar of 0.40 and 1.71 for predicting no change", "least_change_taken_as_resolved": "0.8 eV"}}, "failed": {"a barrier's change between two metals on one substrate": "an error of 0.44 eV, against a bar of 0.40 and 0.38 for predicting no change", "work of separation": "an error in a change of 1.04 J/m², against a bar of 0.45 and 0.54 for predicting no change"}}, "known_limit": "Against measurements of liquid metals on crystals with a gap, this method's works of separation did worse than predicting no change. They are those of ideal, clean faces, and can be many times the measured ones, above all on diamond, SiC and nitrides.", "warnings": ["Nothing tests how far the two crystals would react in time, or whether this interface could be grown. Other faces, endings or oxygen contents can give very different values."], "caution": "Some of these results are doubtful; see the notes after them.", "substrate": {"formula": "Mg2V2O7", "space_group": "P-1", "lattice_lengths_A": [4.923, 5.367, 10.513], "face": "(001)", "cells_in_the_ending": 1, "outer_planes_before_relaxing": "O₂, Mg at 0.4 Å, V at 0.9 Å, O₂ at 1.8 Å", "on_the_relaxed_bare_face": "each element's outermost atom lies at a depth of 0.0 Å for O, 0.6 Å for Mg and 1.0 Å for V", "hse06_gap_eV": 4.22, "r2scan_rvv10_gap_without_spin_orbit_coupling_eV": 3.02, "spin_orbit_coupling_included": false, "bare_ionisation_energy_eV": 8.21, "bare_electron_affinity_eV": 3.99}, "film": {"formula": "PtSe2", "space_group": "P-3m1", "lattice_lengths_A": [3.73, 3.73, 5.346], "face": "(0001)", "cells_in_the_ending": 1, "outer_planes_before_relaxing": "Se, Pt at 1.3 Å, Se at 2.6 Å", "on_the_relaxed_bare_face": "each element's outermost atom lies at a depth of 0.0 Å for Se and 1.4 Å for Pt", "note": "The lattice lengths are the unstrained crystal's, and the bare levels the strained film's.", "bare_work_function_eV": 4.92}, "fit": "9 cells of PtSe₂(0001) on 4 of Mg₂V₂O₇(001), with [5-4-10] along [100], in 104.5 Å² and 257 atoms; the film is strained by +1.1% and −4.7% in the plane and +3.1% along its normal", "values": {"electron_barrier_eV": 0.83, "hole_barrier_eV": 3.4, "work_of_separation_J_per_m2": 0.28, "shortest_distance_across_A": 2.89, "interface_dipole_eV": 0.11}, "standard_errors": {"electron_barrier_eV": 0.19, "hole_barrier_eV": 0.19, "interface_dipole_eV": 0.19}, "definitions": {"electron_barrier_eV": "The substrate's conduction edge less the Fermi level.", "hole_barrier_eV": "The Fermi level less the substrate's valence edge.", "work_of_separation_J_per_m2": "The energy to part the interface into two relaxed slabs, with the film still strained.", "shortest_distance_across_A": "The shortest distance between an atom of the substrate and one of the film.", "interface_dipole_eV": "How far joining raises the film's levels against the substrate's, from where a common vacuum level puts them.", "standard_errors": "Rough allowances for tied endings, a field in a slab, charge in r²SCAN's bands or a semimetal's gap on the k-mesh. They aren't statistical, and leave out the method's own error."}, "search": ["the learned potential PET-MAD, with D3's dispersion, relaxed 32 placings, and has a work of separation of 0.31 J/m² for this one", "Mg₂V₂O₇ ends, before relaxing and in one cell of its face, in O₂, Mg at 0.4 Å, V at 0.9 Å, O₂ at 1.8 Å", "PtSe₂ ends, before relaxing and in one cell of its face, in Se, Pt at 1.3 Å, Se at 2.6 Å"], "other_endings": [], "bonding": "shortest distance across 2.89 Å (Se–O, the film's atom first); contacts within 1.17 times their covalent radii and 0.7 Å of both atoms' shortest: Se–Mg 1.0 per nm² at 3.01 Å", "structure": {"cell_A": [[9.846, 0.0, 0.0], [-1.569, 10.618, 0.0], [0.0, 0.0, 50.4]], "symbols": "O O Mg V O O O V Mg O O O O Mg V O O O V Mg O O O O Mg V O O O V Mg O O O O Mg V O O O V Mg O O O O Mg V O O O V Mg O O O O Mg V O O O V Mg O O O O Mg V O O O V Mg O O O O Mg V O O O V Mg O O O O Mg V O O O V Mg O O O O Mg V O O O V Mg O O O O Mg V O O O V Mg O O O O Mg V O O O V Mg O O O O Mg V O O O V Mg O O O O Mg V O O O V Mg O O O O Mg V O O O V Mg O O O O Mg V O O O V Mg O O Se Pt Se Se Pt Se Se Pt Se Se Pt Se Se Pt Se Se Pt Se Se Pt Se Se Pt Se Se Pt Se Se Pt Se Se Pt Se Se Pt Se Se Pt Se Se Pt Se Se Pt Se Se Pt Se Se Pt Se Se Pt Se Se Pt Se Se Pt Se Se Pt Se Se Pt Se Se Pt Se Se Pt Se Se Pt Se Se Pt Se Se Pt Se", "substrate_atoms": 176, "positions_from_the_learned_potential_A": [[2.64, 3.11, 7.49], [0.97, 0.85, 7.76], [4.03, 4.48, 8.07], [1.55, 2.27, 8.44], [0.28, 3.26, 9.03], [2.88, 5.15, 9.44], [2.24, 2.03, 10.11], [3.2, 0.67, 10.76], [0.74, 3.04, 11.25], [4.59, 1.28, 11.54], [1.48, 4.9, 11.69], [4.18, 3.85, 12.53], [1.91, 2.14, 12.78], [0.84, 0.38, 12.99], [3.27, 2.86, 13.55], [4.32, 1.56, 14.24], [2.77, 3.76, 14.82], [0.38, 5.25, 15.0], [0.09, 1.02, 15.8], [1.56, 4.24, 16.31], [0.87, 2.35, 16.48], [3.58, 0.57, 16.73], [0.24, 5.25, 17.57], [2.94, 3.48, 17.82], [2.25, 1.58, 17.99], [3.73, 4.8, 18.5], [3.43, 0.57, 19.3], [1.05, 2.06, 19.47], [-0.5, 4.26, 20.05], [0.55, 2.97, 20.75], [3.76, 0.13, 21.31], [1.91, 3.66, 21.51], [4.55, 1.96, 21.76], [2.31, 0.91, 22.63], [4.2, 4.49, 22.76], [3.08, 2.76, 23.02], [0.59, 5.15, 23.57], [1.5, 3.73, 24.19], [0.8, 0.65, 24.88], [3.53, 2.53, 25.14], [2.26, 3.46, 25.81], [4.72, 1.42, 26.2], [2.8, 4.89, 26.5], [1.29, 2.58, 26.84], [1.85, 8.42, 7.49], [0.19, 6.16, 7.76], [3.25, 9.79, 8.07], [0.77, 7.58, 8.44], [-0.5, 8.57, 9.03], [2.09, 10.46, 9.44], [1.45, 7.34, 10.11], [2.42, 5.98, 10.76], [-0.05, 8.35, 11.25], [3.81, 6.59, 11.54], [0.69, 10.21, 11.69], [3.4, 9.16, 12.53], [1.13, 7.45, 12.78], [0.06, 5.69, 12.99], [2.48, 8.16, 13.55], [3.53, 6.87, 14.24], [1.98, 9.07, 14.82], [-0.4, 10.56, 15.0], [-0.7, 6.33, 15.8], [0.78, 9.55, 16.31], [0.09, 7.65, 16.48], [2.79, 5.88, 16.73], [-0.55, 10.56, 17.57], [2.16, 8.79, 17.82], [1.47, 6.89, 17.99], [2.94, 10.11, 18.5], [2.65, 5.88, 19.3], [0.26, 7.37, 19.47], [-1.29, 9.57, 20.05], [-0.23, 8.27, 20.75], [2.97, 5.44, 21.31], [1.13, 8.97, 21.51], [3.76, 7.28, 21.77], [1.57, 6.21, 22.65], [3.35, 9.89, 22.82], [2.3, 8.09, 23.01], [-0.22, 10.47, 23.57], [0.78, 9.1, 24.18], [0.12, 5.95, 24.92], [2.8, 7.85, 25.21], [1.55, 8.88, 25.79], [3.89, 6.54, 26.19], [2.12, 10.33, 26.42], [0.51, 8.06, 26.82], [7.56, 3.11, 7.49], [5.9, 0.85, 7.76], [8.95, 4.48, 8.07], [6.47, 2.27, 8.44], [5.2, 3.26, 9.03], [7.8, 5.15, 9.44], [7.16, 2.03, 10.11], [8.13, 0.67, 10.76], [5.66, 3.04, 11.25], [9.52, 1.28, 11.54], [6.4, 4.9, 11.69], [9.11, 3.85, 12.53], [6.83, 2.14, 12.78], [5.77, 0.38, 12.99], [8.19, 2.86, 13.55], [9.24, 1.56, 14.24], [7.69, 3.76, 14.82], [5.31, 5.25, 15.0], [5.01, 1.02, 15.8], [6.49, 4.24, 16.31], [5.8, 2.35, 16.48], [8.5, 0.57, 16.73], [5.16, 5.25, 17.57], [7.87, 3.48, 17.82], [7.18, 1.58, 17.99], [8.65, 4.8, 18.5], [8.35, 0.57, 19.3], [5.97, 2.06, 19.47], [4.42, 4.26, 20.05], [5.47, 2.97, 20.75], [8.68, 0.13, 21.31], [6.82, 3.69, 21.52], [9.47, 1.97, 21.77], [7.27, 0.91, 22.61], [9.07, 4.54, 22.76], [7.97, 2.8, 22.91], [5.61, 5.05, 23.56], [6.7, 3.74, 24.23], [5.97, 0.7, 24.93], [8.39, 2.51, 25.94], [7.16, 3.63, 26.02], [-0.17, 1.17, 26.48], [7.73, 5.09, 26.67], [5.84, 2.98, 26.85], [6.77, 8.42, 7.49], [5.11, 6.16, 7.76], [8.17, 9.79, 8.07], [5.69, 7.58, 8.44], [4.42, 8.57, 9.03], [7.02, 10.46, 9.44], [6.38, 7.34, 10.11], [7.34, 5.98, 10.76], [4.88, 8.35, 11.25], [8.73, 6.59, 11.54], [5.61, 10.21, 11.69], [8.32, 9.16, 12.53], [6.05, 7.45, 12.78], [4.98, 5.69, 12.99], [7.4, 8.16, 13.55], [8.46, 6.87, 14.24], [6.91, 9.07, 14.82], [4.52, 10.56, 15.0], [4.23, 6.33, 15.8], [5.7, 9.55, 16.31], [5.01, 7.65, 16.48], [7.72, 5.88, 16.73], [4.38, 10.56, 17.57], [7.08, 8.79, 17.82], [6.39, 6.89, 17.99], [7.87, 10.11, 18.5], [7.57, 5.88, 19.3], [5.19, 7.37, 19.47], [3.64, 9.57, 20.05], [4.69, 8.27, 20.75], [7.9, 5.44, 21.31], [6.04, 8.97, 21.52], [8.69, 7.27, 21.77], [6.49, 6.19, 22.65], [8.28, 9.83, 22.75], [7.22, 8.07, 23.03], [4.77, 10.47, 23.58], [5.73, 9.08, 24.19], [5.12, 5.8, 24.92], [7.7, 7.83, 25.26], [6.4, 8.76, 25.84], [-0.96, 6.69, 26.33], [6.94, 10.12, 26.66], [5.31, 7.86, 26.76], [9.12, 1.85, 42.91], [6.71, 10.52, 41.56], [0.52, 0.31, 40.23], [8.94, 1.94, 37.48], [6.54, 10.61, 36.14], [0.36, 0.4, 34.79], [8.79, 2.08, 32.04], [7.93, 0.09, 30.77], [0.15, 0.53, 29.37], [8.6, 5.39, 42.91], [7.76, 3.44, 41.56], [0.0, 3.85, 40.23], [8.42, 5.48, 37.48], [7.58, 3.53, 36.14], [-0.17, 3.94, 34.79], [8.26, 5.55, 32.0], [7.41, 3.63, 30.67], [-0.34, 4.02, 29.32], [2.21, 4.21, 42.91], [1.37, 2.26, 41.56], [3.46, 2.67, 40.23], [2.03, 4.3, 37.48], [1.19, 2.35, 36.14], [3.29, 2.76, 34.79], [1.85, 4.4, 32.01], [1.03, 2.46, 30.69], [3.14, 2.85, 29.36], [5.67, 3.03, 42.91], [4.83, 1.08, 41.56], [6.91, 1.49, 40.23], [5.49, 3.12, 37.48], [4.65, 1.17, 36.14], [6.74, 1.58, 34.79], [5.33, 3.22, 32.02], [4.48, 1.26, 30.73], [6.57, 1.64, 29.39], [8.08, 8.93, 42.91], [7.24, 6.98, 41.56], [-0.52, 7.39, 40.23], [7.9, 9.02, 37.48], [7.06, 7.07, 36.14], [-0.69, 7.48, 34.79], [7.74, 9.1, 32.07], [6.86, 7.16, 30.73], [-0.94, 7.55, 29.36], [1.69, 7.75, 42.91], [0.85, 5.8, 41.56], [2.93, 6.21, 40.23], [1.51, 7.84, 37.48], [0.67, 5.89, 36.14], [2.77, 6.3, 34.79], [1.29, 7.92, 32.02], [0.48, 5.98, 30.66], [2.61, 6.43, 29.36], [5.14, 6.57, 42.91], [4.3, 4.62, 41.56], [6.39, 5.03, 40.23], [4.96, 6.66, 37.48], [4.13, 4.71, 36.14], [6.22, 5.12, 34.79], [4.79, 6.73, 32.06], [3.96, 4.81, 30.7], [6.02, 5.24, 29.35], [2.73, 0.67, 42.91], [0.32, 9.34, 41.56], [2.41, 9.75, 40.23], [2.55, 0.76, 37.48], [0.15, 9.43, 36.14], [2.24, 9.84, 34.79], [2.37, 0.84, 32.02], [-0.04, 9.52, 30.68], [2.07, 9.93, 29.39], [4.62, 10.11, 42.91], [3.78, 8.16, 41.56], [5.87, 8.57, 40.23], [4.44, 10.2, 37.48], [3.6, 8.25, 36.14], [5.7, 8.66, 34.79], [4.28, 10.29, 32.08], [3.42, 8.35, 30.76], [5.51, 8.8, 29.44]], "relaxed_positions_A": [[2.64, 3.11, 7.49], [0.97, 0.85, 7.76], [4.03, 4.48, 8.07], [1.55, 2.27, 8.44], [0.28, 3.26, 9.03], [2.88, 5.15, 9.44], [2.24, 2.03, 10.11], [3.2, 0.67, 10.76], [0.74, 3.04, 11.25], [4.59, 1.28, 11.54], [1.48, 4.9, 11.69], [4.18, 3.85, 12.53], [1.91, 2.14, 12.78], [0.84, 0.38, 12.99], [3.27, 2.86, 13.55], [4.32, 1.56, 14.24], [2.77, 3.76, 14.82], [0.38, 5.25, 15.0], [0.09, 1.02, 15.8], [1.56, 4.24, 16.31], [0.87, 2.35, 16.48], [3.58, 0.57, 16.73], [0.24, 5.25, 17.57], [2.94, 3.48, 17.82], [2.25, 1.58, 17.99], [3.73, 4.8, 18.5], [3.43, 0.57, 19.3], [1.05, 2.06, 19.47], [-0.5, 4.26, 20.05], [0.55, 2.97, 20.75], [3.76, 0.13, 21.31], [1.91, 3.66, 21.51], [4.55, 1.96, 21.76], [2.31, 0.92, 22.62], [4.2, 4.49, 22.75], [3.08, 2.77, 23.03], [0.59, 5.16, 23.56], [1.5, 3.75, 24.18], [0.8, 0.68, 24.87], [3.53, 2.52, 25.12], [2.26, 3.47, 25.8], [4.72, 1.43, 26.21], [2.8, 4.9, 26.49], [1.29, 2.58, 26.83], [1.85, 8.42, 7.49], [0.19, 6.16, 7.76], [3.25, 9.79, 8.07], [0.77, 7.58, 8.44], [-0.5, 8.57, 9.03], [2.09, 10.46, 9.44], [1.45, 7.34, 10.11], [2.42, 5.98, 10.76], [-0.05, 8.35, 11.25], [3.81, 6.59, 11.54], [0.69, 10.21, 11.69], [3.4, 9.16, 12.53], [1.13, 7.45, 12.78], [0.06, 5.69, 12.99], [2.48, 8.16, 13.55], [3.53, 6.87, 14.24], [1.98, 9.07, 14.82], [-0.4, 10.56, 15.0], [-0.7, 6.33, 15.8], [0.78, 9.55, 16.31], [0.09, 7.65, 16.48], [2.79, 5.88, 16.73], [-0.55, 10.56, 17.57], [2.16, 8.79, 17.82], [1.47, 6.89, 17.99], [2.94, 10.11, 18.5], [2.65, 5.88, 19.3], [0.26, 7.37, 19.47], [-1.29, 9.57, 20.05], [-0.23, 8.27, 20.75], [2.97, 5.44, 21.31], [1.13, 8.97, 21.51], [3.76, 7.28, 21.77], [1.57, 6.21, 22.64], [3.35, 9.88, 22.8], [2.31, 8.09, 23.02], [-0.22, 10.49, 23.56], [0.77, 9.12, 24.18], [0.12, 5.97, 24.89], [2.8, 7.84, 25.17], [1.56, 8.87, 25.78], [3.88, 6.56, 26.2], [2.13, 10.32, 26.41], [0.51, 8.06, 26.8], [7.56, 3.11, 7.49], [5.9, 0.85, 7.76], [8.95, 4.48, 8.07], [6.47, 2.27, 8.44], [5.2, 3.26, 9.03], [7.8, 5.15, 9.44], [7.16, 2.03, 10.11], [8.13, 0.67, 10.76], [5.66, 3.04, 11.25], [9.52, 1.28, 11.54], [6.4, 4.9, 11.69], [9.11, 3.85, 12.53], [6.83, 2.14, 12.78], [5.77, 0.38, 12.99], [8.19, 2.86, 13.55], [9.24, 1.56, 14.24], [7.69, 3.76, 14.82], [5.31, 5.25, 15.0], [5.01, 1.02, 15.8], [6.49, 4.24, 16.31], [5.8, 2.35, 16.48], [8.5, 0.57, 16.73], [5.16, 5.25, 17.57], [7.87, 3.48, 17.82], [7.18, 1.58, 17.99], [8.65, 4.8, 18.5], [8.35, 0.57, 19.3], [5.97, 2.06, 19.47], [4.42, 4.26, 20.05], [5.47, 2.97, 20.75], [8.68, 0.13, 21.31], [6.82, 3.69, 21.5], [9.47, 1.96, 21.77], [7.27, 0.92, 22.6], [9.07, 4.53, 22.74], [7.98, 2.8, 22.92], [5.6, 5.06, 23.56], [6.69, 3.76, 24.21], [5.95, 0.72, 24.91], [8.39, 2.51, 25.87], [7.16, 3.63, 26.0], [-0.17, 1.19, 26.48], [7.73, 5.08, 26.65], [5.85, 2.98, 26.84], [6.77, 8.42, 7.49], [5.11, 6.16, 7.76], [8.17, 9.79, 8.07], [5.69, 7.58, 8.44], [4.42, 8.57, 9.03], [7.02, 10.46, 9.44], [6.38, 7.34, 10.11], [7.34, 5.98, 10.76], [4.88, 8.35, 11.25], [8.73, 6.59, 11.54], [5.61, 10.21, 11.69], [8.32, 9.16, 12.53], [6.05, 7.45, 12.78], [4.98, 5.69, 12.99], [7.4, 8.16, 13.55], [8.46, 6.87, 14.24], [6.91, 9.07, 14.82], [4.52, 10.56, 15.0], [4.23, 6.33, 15.8], [5.7, 9.55, 16.31], [5.01, 7.65, 16.48], [7.72, 5.88, 16.73], [4.38, 10.56, 17.57], [7.08, 8.79, 17.82], [6.39, 6.89, 17.99], [7.87, 10.11, 18.5], [7.57, 5.88, 19.3], [5.19, 7.37, 19.47], [3.64, 9.57, 20.05], [4.69, 8.27, 20.75], [7.9, 5.44, 21.31], [6.04, 8.97, 21.52], [8.69, 7.27, 21.77], [6.49, 6.21, 22.64], [8.28, 9.83, 22.74], [7.23, 8.07, 23.04], [4.76, 10.49, 23.56], [5.73, 9.11, 24.18], [5.11, 5.82, 24.91], [7.7, 7.81, 25.22], [6.4, 8.76, 25.83], [-0.96, 6.69, 26.32], [6.98, 10.12, 26.63], [5.31, 7.88, 26.74], [9.14, 1.85, 43.04], [6.73, 10.52, 41.69], [0.54, 0.31, 40.36], [8.96, 1.94, 37.6], [6.56, 10.61, 36.26], [0.37, 0.4, 34.91], [8.79, 2.09, 32.06], [7.92, 0.1, 30.81], [0.15, 0.53, 29.4], [8.62, 5.39, 43.04], [7.78, 3.44, 41.69], [0.02, 3.85, 40.36], [8.44, 5.48, 37.6], [7.6, 3.53, 36.26], [-0.15, 3.94, 34.91], [8.26, 5.56, 32.02], [7.41, 3.64, 30.69], [-0.33, 4.03, 29.33], [2.23, 4.21, 43.04], [1.39, 2.26, 41.69], [3.48, 2.67, 40.36], [2.05, 4.3, 37.6], [1.21, 2.35, 36.26], [3.31, 2.76, 34.91], [1.85, 4.41, 32.03], [1.03, 2.46, 30.71], [3.14, 2.85, 29.38], [5.69, 3.03, 43.04], [4.84, 1.08, 41.69], [6.93, 1.49, 40.36], [5.51, 3.12, 37.6], [4.67, 1.17, 36.26], [6.76, 1.58, 34.91], [5.33, 3.24, 32.05], [4.48, 1.27, 30.77], [6.58, 1.63, 29.42], [8.1, 8.92, 43.04], [7.25, 6.98, 41.69], [-0.5, 7.39, 40.36], [7.92, 9.02, 37.6], [7.08, 7.07, 36.26], [-0.67, 7.48, 34.91], [7.74, 9.1, 32.1], [6.86, 7.17, 30.76], [-0.94, 7.57, 29.37], [1.71, 7.74, 43.04], [0.87, 5.8, 41.69], [2.95, 6.21, 40.36], [1.53, 7.84, 37.6], [0.69, 5.89, 36.26], [2.78, 6.3, 34.91], [1.29, 7.93, 32.05], [0.48, 5.99, 30.68], [2.62, 6.44, 29.37], [5.16, 6.57, 43.04], [4.32, 4.62, 41.69], [6.41, 5.03, 40.36], [4.98, 6.66, 37.6], [4.15, 4.71, 36.26], [6.24, 5.12, 34.91], [4.78, 6.74, 32.09], [3.96, 4.82, 30.72], [6.02, 5.25, 29.36], [2.75, 0.67, 43.04], [0.34, 9.34, 41.69], [2.43, 9.75, 40.36], [2.57, 0.76, 37.6], [0.17, 9.43, 36.26], [2.26, 9.84, 34.91], [2.37, 0.85, 32.05], [-0.04, 9.53, 30.71], [2.08, 9.94, 29.43], [4.64, 10.1, 43.04], [3.8, 8.16, 41.69], [5.89, 8.57, 40.36], [4.46, 10.2, 37.6], [3.62, 8.25, 36.26], [5.72, 8.66, 34.91], [4.27, 10.3, 32.13], [3.42, 8.36, 30.79], [5.51, 8.8, 29.48]], "largest_force_eV_per_A": 0.055}, "notes_on_the_results": {"warnings": ["PtSe₂ has few states at its Fermi level, which its faces, strain or doping can therefore move, and it's calculated without spin–orbit coupling. On this k-mesh its slab shows a gap of 0.38 eV, within which that level is unsure, and the standard errors allow half of it.", "The calculated cell of PtSe₂ differs in shape from its measured one by over 5%, so the fit and the strains may not be the real crystal's."]}, "run_times": ["structure search with the learned potential PET-MAD and D3 (257 atoms): 481 s on 16 vCPUs (Intel Xeon).", "r²SCAN+rVV10 potentials and edges of a bulk crystal in our DFT code (22 atoms): 8 s on 16 vCPUs (AMD EPYC).", "HSE06 band edges of a bulk crystal in our DFT code (22 atoms): 21 s on 16 vCPUs (Intel Xeon).", "r²SCAN+rVV10 relaxation of a slab in our DFT code, 3 runs (81 to 257 atoms): 65 to 1,788 s each on 16 vCPUs (Intel Xeon).", "r²SCAN+rVV10 single point of a slab in our DFT code, 2 runs (176 to 257 atoms): 221 to 1,900 s each on 60 vCPUs (Intel Xeon).", "r²SCAN+rVV10 single point of a slab in our DFT code (81 atoms): 372 s on 16 vCPUs (Intel Xeon)."]}